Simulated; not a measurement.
{"formula": "Sr2MgBiSb", "space_group": "Cmc2_1", "property": "dielectric response", "method": {"name": "r²SCAN perturbation theory for the field, and r²SCAN+rVV10 finite displacements for the vibrations, at 0 K", "program": "dft", "known_error": "In our tests against measurements, in r²SCAN, electronic permittivities of main-group and closed-shell compounds were typically 4% too high (65 crystals), and static ones under 20 were 4% off (85, mostly measured at room temperature)."}, "notes": ["In our tests on crystals that have gaps under 1.5 eV and no Pb or Bi, the electronic permittivity was up to 40% off.", "The indices and the reflectance, at normal incidence, hold well below the gap and above the vibrations, and the polarisability is by Clausius and Mossotti's relation. A single permittivity is a mean over directions, and the single index and the reflectance follow from the mean electronic permittivity. The principal indices are listed lowest first, and the birefringence is their spread.", "Tensors have x along a and y in the plane of a and b, and a Born tensor is that of the atom at its site's listed position, with a row for each direction of the field. An element's sites are numbered in the structure's order.", "The listed frequencies are harmonic, at Γ and transverse, with each degenerate set given once. Stability away from Γ wasn't calculated.", "The static permittivity is for a cell that keeps its shape, so it leaves out any part from a piezoelectric strain.", "The remaining notes are on the crystal's structure and ground state.", "Without spin–orbit coupling, the gap in r²SCAN+rVV10 of a compound of Pb, Bi or Po can be far wider than the real one, as it is in PbTe and Bi₂Te₃.", "With spin–orbit coupling a gap in r²SCAN+rVV10 is usually too narrow, so it needn't be nearer the real one than the gap without."], "caution": "Some of these results are doubtful; see the notes after them.", "structure": {"cell": {"a": 4.822, "b": 18.128, "c": 7.845}, "sites": [["Sr", "4a", 0, 0.0262, 0], ["Sr", "4a", 0, 0.1993, 0.3149], ["Mg", "4a", 0, 0.4051, 0.1557], ["Bi", "4a", 0, 0.173, 0.7501], ["Sb", "4a", 0, 0.4371, 0.7875]], "relaxed_in": "r²SCAN+rVV10", "starting_structure": "a calculated one from the Open Quantum Materials Database"}, "values": {"static_permittivity": 15.4, "electronic_permittivity": 9.2, "ionic_permittivity": 6.16, "refractive_index": 3.03, "principal_refractive_indices": [3.005, 3.018, 3.074], "birefringence": 0.069, "reflectance_below_the_gap": 0.254, "electronic_polarisability_Å3_per_formula_unit": 30.0, "static_permittivity_tensor": [[14.8, 0, 0], [0, 15.5, 0], [0, 0, 15.8]], "electronic_permittivity_tensor": [[9.45, 0, 0], [0, 9.11, 0], [0, 0, 9.03]], "born_charges_e": [{"site": "Sr1", "mean": 2.01, "tensor": [[2.3, 0, 0], [0, 1.55, -0.19], [0, -0.17, 2.17]]}, {"site": "Sr2", "mean": 2.44, "tensor": [[2.33, 0, 0], [0, 2.95, -0.34], [0, -0.45, 2.03]]}, {"site": "Mg", "mean": 1.65, "tensor": [[1.98, 0, 0], [0, 1.45, -0.14], [0, 0.12, 1.52]]}, {"site": "Bi", "mean": -2.89, "tensor": [[-3.18, 0, 0], [0, -2.97, -0.17], [0, -0.02, -2.53]]}, {"site": "Sb", "mean": -3.21, "tensor": [[-3.43, 0, 0], [0, -2.99, 0.44], [0, 0.23, -3.2]]}], "infrared_active_frequencies_cm-1": [50, 55, 64, 71, 74, 79, 95, 96, 97, 107, 109, 113, 119, 125, 131, 135, 138, 164, 195, 233, 238, 244], "permittivity_that_each_adds": [0.09, 0.06, 0.27, 0.5, 0.01, 0.07, 0.34, 0.01, 0.08, 0.43, 0.0, 1.76, 0.11, 0.33, 0.0, 1.17, 0.03, 0.42, 0.02, 0.13, 0.05, 0.27], "other_optical_frequencies_cm-1": [57, 87, 108, 110, 245], "highest_polar_longitudinal_frequency_cm-1": 257}, "ground_state": {"method": "r²SCAN+rVV10", "program": "dft", "energy_above_hull_meV_per_atom": 0, "magnetic_order": "none"}, "notes_on_the_results": {"notes": ["The least direct gap is only 1.28 eV in r²SCAN+rVV10, whose gaps are usually too narrow, and spin–orbit coupling is left out, so the electronic permittivity and the figures that follow from it may be far off.", "Of the 6.16 that the ions add to the mean permittivity, 1.76 comes from the vibration at 113 cm⁻¹ (kinetic energy 65% Sr, 22% Sb and 12% Bi), 1.17 from that at 135 cm⁻¹ (55% Sr and 44% Sb) and 0.50 from that at 71 cm⁻¹ (80% Sr and 18% Sb). The lowest vibration that adds 0.1 or more is at 64 cm⁻¹ (47% Bi, 29% Sr and 22% Sb), and adds 0.27. The polar vibrations' mean frequency, weighted by what each adds and taken over inverse squares, is 106 cm⁻¹. That leaves out those under 55 cm⁻¹, which together add only 0.09.", "The lowest optical vibration's kinetic energy is 80% Bi and 16% Sr, and the highest one's 94% Mg."]}, "run_times": {"this_property": ["r²SCAN+rVV10 finite-difference Γ-point phonons with their ground state (10 atoms, 80 k-points): 2.1 min on 16 vCPUs (Intel Xeon).", "r²SCAN DFPT permittivity and Born charges with their ground state (10 atoms, 80 k-points, 270-point k-mesh for the density and further k-points of its own for the field's response): 85 s on 16 vCPUs (AMD EPYC).", "Together these used 56 vCPU-minutes."]}}